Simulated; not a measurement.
{"step": "AlH(CH3)2Cl* + Ir(CO)3* → Al(CH3)2Cl* + IrH(CO)3*", "face": "IrAl(110)", "about": "Part of a network of reactions for the thermal atomic layer deposition of IrAl on itself. The slab was cut from the crystal at rev-vdW-DF2's lattice (a = 3.006 Å), and is 6.5 Å thick, with its lowest 50% of atoms held and Al and Ir outermost. In rev-vdW-DF2 it had the lowest surface energy, by only 1 to 3%, of 8 endings of 5 low-index faces that aren't polar, each in its smallest cell, at chemical potentials midway between those of the film's equilibria with its two neighbouring solids. In rev-vdW-DF2's tests of this slab with Cl, CO and an adatom, a finer k-mesh than the energies' moved an energy of adsorption by up to 0.04 eV (2.2%), a wider cell (where the site was the same) by 0.02 eV (1.0%), and more held layers by 0.08 eV (4.1%), where the percentages are of those energies' mean size.", "method": "Plane-wave PAW DFT in our DFT code. rev-vdW-DF2 made the structures and vibrations, from starts that learned potentials proposed, and r²SCAN+rVV10, optB88-vdW and RPBE are single points on those structures. optB88-vdW is close kin to rev-vdW-DF2, so their agreement shows little, and RPBE has no dispersion, so it binds large fragments too weakly. A star marks what is adsorbed. Each fragment is alone in its cell on a clean face, where a film that grows is crowded and rough. Energies are electronic, with no zero-point energy unless they say so. The slab is Al56Ir56, with its lowest 56 atoms held, in a cell of 1.79 nm² by 25 Å, with a dipole correction. Its k-mesh is 2×2 shifted for structures and 2×2 shifted for energies, which are extrapolated from a Gaussian smearing of 0.2 eV. Each energy had a search for lower electronic states. rev-vdW-DF2's also tested for a magnet, and the other methods have spin only where it found one. Wavenumbers are with the slab held still, so by the reduced mass the stretch of a bond to one of its atoms is too low, by up to about half where that atom is much the lighter. Reactants and products are each at their lowest found, and apart, from runs that aren't among those timed here. For a metal complex that any cycle doses, a whole silane, H2, O2, O3 and N2O, that is only among the forms in which it lands from the gas. Atoms count as bonded within 1.22 times the sum of their covalent radii plus 0.1 Å, and hollows of different stacking aren't told apart.", "search": "The learned potential PET-MAD began 18 scans and 40 guesses with the bonds half made, and refined the lowest, which it also tried at 24 other places. Another learned potential climbed from 32 copies of the lowest tops. DFT tried 3 of the lowest paths, and a lower one may exist. Moves between sites and conformers are taken to be faster than the step. One calculator jumped between all these structures, which is the likely cause of any warning on its trajectory's energy.", "known_errors": ["Against 15 barriers of small molecules on Ru, Rh, Ir and NiAl, derived from measurements (three are those of functionals that match molecular beams, one of them RPBE), the mean absolute error was 0.41 eV (46% of the mean size) in rev-vdW-DF2, 0.50 (55%) in r²SCAN+rVV10, 0.35 (39%) in optB88-vdW and 0.16 (18%) in RPBE. On average rev-vdW-DF2 put the 7 from the gas 0.56 eV (77%) too low, the 5 splittings on the surface 0.29 eV (31%) too low and the 3 recombinations 0.28 eV (22%) too high. In rev-vdW-DF2, 29 differences between them of over 0.2 eV (0.87 on average) were 58% off, and 86% had the right sign. So rev-vdW-DF2 missed our pass mark (0.2 eV and 25%, with differences under 50% off and 85% right in sign). RPBE met it. Trends between faces are barely tested. No measured case had a halogen, a precursor or a large ligand, or was on Mo or a silicide.", "In all 26 whole reactions that were checked against tabulated enthalpies (of metal halides, carbonyls and RuO₄), all four methods put the way from the gaseous precursor to the film too far uphill, by a mean 1.6 to 1.9 eV a molecule (47% to 57% of the mean size). Their spread doesn't show this error, and how it's shared among the steps is unknown.", "A random 162 steps were searched again on PET-MAD alone, about three times as hard and from another seed. In rev-vdW-DF2 its top was over 0.1 eV lower (about 14% of a typical barrier) in 24, and that much higher in 11. Only 10 of the lower ones were converged saddles that lead to the products, and those were at most 0.5 eV lower.", "As a test of the program alone, VASP made r²SCAN+rVV10 single points on the same structures for 1099 steps of smaller fragments without spin. Its barriers differed from our DFT code's by a mean 0.004 eV (0.6% of their mean size), and by at most 0.03."], "outcome": "The top is a saddle that was converged on DFT's forces, with a negative curvature along its mode. DFT relaxations from its two sides gave the structures before and after it. Those could stop at 0.05 eV/Å, so either may be a shelf and no true minimum. The Al–H distance is already 2.04 Å in the minimum before this saddle, as such a bond is stretched in the reactant too. DFT also followed that first stretch, and its top lies 0.87 eV lower in rev-vdW-DF2, though that is no converged saddle.", "top_above_the_reactants_eV": {"rev-vdW-DF2": 1.05, "r²SCAN+rVV10": 1.13, "optB88-vdW": 1.05, "RPBE": 1.15, "range": "0.10 eV, 9% of their mean size (0.08 eV without RPBE)"}, "reaction_energy_eV": {"rev-vdW-DF2": 0.52, "r²SCAN+rVV10": 0.61, "optB88-vdW": 0.47, "RPBE": 0.43, "range": "0.18 eV, 35% of their mean size (0.14 eV without RPBE)", "signs": "agree"}, "rates": {"about": "By transition-state theory, at kT/h over the highest in free energy of the top and the two sides, with no tunnelling, diffusion or count of equivalent paths. Where two fragments meet, a constant is per site, and is to be multiplied by both coverages. The adsorbate's atoms vibrate harmonically on a rigid slab, with imaginary modes and those under 50 cm⁻¹ raised to that, which understates the entropy of what is loosely bound.", "°C": [200, 300, 400], "forward": {"rev-vdW-DF2_zero_point_change_to_the_top_eV": -0.07, "rev-vdW-DF2_prefactor_over_the_top_at_300_°C_per_s": "4.0e+12", "log10_rate_constant_per_s": {"rev-vdW-DF2": [2.1, 4.0, 5.3], "r²SCAN+rVV10": [1.3, 3.3, 4.7], "optB88-vdW": [2.1, 4.0, 5.3], "RPBE": [1.0, 3.1, 4.5], "range": [1.1, 0.9, 0.8], "range_without_RPBE": [0.8, 0.7, 0.6]}}, "backward": {"rev-vdW-DF2_zero_point_change_to_the_top_eV": -0.05, "rev-vdW-DF2_prefactor_over_the_top_at_300_°C_per_s": "7.7e+11", "log10_rate_constant_per_s": {"rev-vdW-DF2": [6.7, 7.6, 8.3], "r²SCAN+rVV10": [6.9, 7.7, 8.4], "optB88-vdW": [6.2, 7.2, 7.9], "RPBE": [4.7, 6.0, 6.9], "range": [2.2, 1.7, 1.5], "range_without_RPBE": [0.7, 0.5, 0.5]}}}, "in_rev-vdW-DF2": {"apart": {"AlH(CH3)2Cl*": "Al to 2 Al and 2 Ir; C to 1 Ir; Cl to 1 Al; H to 1 Ir", "Ir(CO)3*": "Ir to 2 Al and 2 Ir; C to 1 Ir (×2)", "Al(CH3)2Cl*": "Al to 2 Al and 2 Ir; C to 1 Ir; Cl to 1 Al", "IrH(CO)3*": "Ir to 2 Al and 2 Ir; C to 1 Ir; H to 1 Ir"}, "along_the_path": {"before": {"eV_against_the_top_on_the_structures_mesh": -0.87, "parting_Al1–H11_Å": 2.04, "forming_H11–Ir12_Å": 3.43, "bonded": "Al to 2 Al and 2 Ir; C to 1 Ir (×3); Cl to 1 Al; H to 1 Ir; Ir to 1 Al and 2 Ir"}, "top": {"eV_against_the_top_on_the_structures_mesh": 0.0, "parting_Al1–H11_Å": 2.76, "forming_H11–Ir12_Å": 1.77, "bonded": "Al to 2 Al and 2 Ir; C to 1 Ir (×3); Cl to 1 Al; H to 1 Al; Ir to 1 Al and 2 Ir"}, "after": {"eV_against_the_top_on_the_structures_mesh": -0.29, "parting_Al1–H11_Å": 4.48, "forming_H11–Ir12_Å": 1.59, "bonded": "Al to 2 Al and 2 Ir; C to 1 Ir (×3); Cl to 1 Al; Ir to 1 Al and 2 Ir"}}, "at_the_top": {"bonds_to_the_slab_Å": {"Al1–Ir(s)": [2.53, 2.63], "Al1–Al(s)": [2.82, 3.15], "C6–Ir(s)": [2.22], "Cl10–Al(s)": [2.46], "H11–Al(s)": [2.0], "Ir12–Al(s)": [2.46], "Ir12–Ir(s)": [2.79, 2.82], "C15–Ir(s)": [1.99], "C17–Ir(s)": [2.06]}, "own_bonds_Å": {"Al1–C2": 1.95, "Al1–C6": 2.52, "Al1–Cl10": 2.3, "H11–Ir12": 1.77, "Ir12–C13": 1.88, "C13–O14": 1.16, "Ir12–C15": 2.16, "C15–O16": 1.18, "Ir12–C17": 2.01, "C17–O18": 1.19}, "bader_charge_e": -0.59, "bader_charges_e": {"Al1": 2.14, "C2": -0.71, "C6": -0.3, "Cl10": -0.84, "Ir12": -0.04, "C13": 0.95, "O14": -1.09, "C15": 0.78, "O16": -1.08, "C17": 0.78, "O18": -1.1}, "work_function_eV": {"clean": 5.18, "with_it": 5.43}, "d_band_centre_of_the_bonded_atoms_when_clean_eV": -1.7, "largest_move_of_a_slab_atom_Å": 0.28, "wavenumbers_cm-1": "232i 46 50 57 68 73 80 86 95 112 128 146 154 157 167 195 217 221 233 264 274 333 375 386 397 408 411 425 464 476 502 553 594 639 656 676 734 776 1105 1185 1220 1393 1401 1408 1427 1777 1803 2006 2834 2925 2942 3008 3019 3031", "structure_Å": "Al1 0.00 0.00 2.03; C2 -0.43 0.85 3.73; H3 0.49 1.25 4.19; H4 -1.15 1.68 3.65; H5 -0.84 0.10 4.43; C6 -2.18 -1.27 2.10; H7 -1.44 -1.76 2.75; H8 -2.58 -0.38 2.62; H9 -3.01 -2.00 2.05; Cl10 1.26 -1.84 2.58; H11 0.70 2.63 1.54; Ir12 0.42 4.32 1.97; C13 1.11 3.89 3.66; O14 1.59 3.61 4.67; C15 1.15 6.36 1.94; O16 1.40 7.06 2.86; C17 -1.58 4.14 1.98; O18 -2.41 4.02 2.82; Al(s) -1.47 1.79 -0.12; Al(s) 1.12 -1.76 0.12; Ir(s) 1.02 0.91 -0.10; Ir(s) -1.49 -0.85 0.03; Al(s) 1.14 3.46 -0.22; Ir(s) 1.07 6.20 -0.03; Ir(s) -1.50 4.42 -0.06"}}, "notes": ["Whatever has over nine atoms other than H is in a wider cell than the rest. Each energy is taken against its own cell's clean slab."], "notes_on_the_results": {"doubts": ["AlH(CH3)2Cl* is 1.25 eV higher in rev-vdW-DF2 in the lowest pose found with no bond past the usual limit."]}, "run_times": ["a search for a fragment's poses with the learned potential PET-MAD (123 atoms): 706 s on 16 vCPUs (AMD EPYC).", "a search for a step's saddles with the learned potential PET-MAD (130 atoms): 2,996 s on 16 vCPUs (Intel Xeon).", "rev-vdW-DF2 search for a saddle and its ends in our DFT code, with the learned potential PET-MAD choosing the steps, 3 runs (130 atoms): 1,077 to 1,347 s each on 16 vCPUs (AMD EPYC, Intel Xeon).", "rev-vdW-DF2 relaxation of a slab in our DFT code (112 atoms): 81 s on 16 vCPUs (AMD EPYC).", "rev-vdW-DF2 single point on a slab in our DFT code, with a search for lower electronic states, 3 runs (112 to 130 atoms): 57 to 543 s each on 16 vCPUs (AMD EPYC).", "r²SCAN+rVV10 single point on a slab in our DFT code, with a search for lower electronic states, 2 runs (112 to 130 atoms): 245 to 599 s each on 16 vCPUs (AMD EPYC, Intel Xeon).", "optB88-vdW single point on a slab in our DFT code, with a search for lower electronic states, 2 runs (112 to 130 atoms): 75 to 101 s each on 16 vCPUs (AMD EPYC, Intel Xeon).", "RPBE single point on a slab in our DFT code, with a search for lower electronic states, 2 runs (112 to 130 atoms): 50 to 51 s each on 16 vCPUs (AMD EPYC).", "searches for saddles and their ends with a learned potential, and not DFT (130 atoms): 45 s on one shared H100.", "rev-vdW-DF2 force constants of an adsorbate by finite differences in our DFT code, 3 runs (130 atoms): 1,075 to 1,531 s each on 16 vCPUs (AMD EPYC, Intel Xeon)."]}